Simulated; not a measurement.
{"formula": "Bi6Ti3TeO18", "space_group": "P1", "property": "point defect", "of": {"defect": "Bi on Ti's site", "site": ["Ti", "1a", 0.3586, 0.0377, 0.7761]}, "method": {"name": "r²SCAN supercell at one k-point, searched from several starting structures in PBEsol, corrected for its size, and set against HSE06's band edges", "program": "VASP 6.6.1, with our DFT code for the band edges and the permittivity, and pydefect 0.10.1 for the correction"}, "notes": ["The band edges are HSE06's, by our DFT code, 3.7 eV apart. Aligned by the mean electrostatic potential, HSE06's valence-band top lies 0.53 eV below r²SCAN's, and its conduction-band bottom 0.39 eV above r²SCAN's, whose gap is 2.83 eV with the supercell's settings. These values leave out spin–orbit coupling, which narrows the ground state's gap by 0.03 eV. Unless it is said below, a deep level stays put while those edges move, so its depth changes by that edge's shift.", "Only the nearest neighbours are listed, so longer bonds may be left out."], "caution": "Some of these results are doubtful; see the notes after them.", "values": {"stable_charges": null, "transition_levels": null, "formation_energy_with_fermi_level_at_valence_band_top_eV": null, "formation_energy_with_fermi_level_in_mid_gap_eV": null}, "structure": {"cell": {"a": 5.355, "b": 5.39, "c": 13.001, "alpha": 90.06, "beta": 101.88, "gamma": 90.17}, "sites": [["Bi", "1a", 0, 0, 0], ["Bi", "1a", 0.069, 0.4882, 0.2043], ["Bi", "1a", 0.2771, 0.4822, 0.6084], ["Bi", "1a", 0.4698, 0.5054, 0.0008], ["Bi", "1a", 0.6044, -0.0001, 0.2019], ["Bi", "1a", 0.7654, 0.0079, 0.6141], ["Ti", "1a", 0.1909, 0.0474, 0.4177], ["Ti", "1a", 0.3586, 0.0377, 0.7761], ["Ti", "1a", 0.8703, 0.5439, 0.7802], ["Te", "1a", 0.6909, 0.5577, 0.4242], ["O", "1a", 0.0495, 0.0741, 0.2794], ["O", "1a", 0.0679, 0.281, 0.7287], ["O", "1a", 0.1135, 0.7778, 0.7322], ["O", "1a", 0.2752, 0.2644, 0.098], ["O", "1a", 0.287, 0.7645, 0.0971], ["O", "1a", 0.3372, 0.0809, 0.5824], ["O", "1a", 0.3895, 0.3635, 0.4119], ["O", "1a", 0.3886, 0.0427, 0.9122], ["O", "1a", 0.4837, 0.8557, 0.4077], ["O", "1a", 0.5686, 0.3401, 0.7514], ["O", "1a", 0.6441, 0.84, 0.7543], ["O", "1a", 0.6802, 0.5479, 0.2782], ["O", "1a", 0.6973, 0.5858, 0.5755], ["O", "1a", 0.7744, 0.2676, 0.0978], ["O", "1a", 0.7858, 0.7655, 0.0991], ["O", "1a", 0.9228, 0.287, 0.4628], ["O", "1a", 0.9734, 0.5407, 0.9157], ["O", "1a", 0.9861, 0.7785, 0.452]], "relaxed_in": "r²SCAN", "starting_structure": "a guess, made by putting other elements into another crystal's structure, and relaxing or resizing it with learned potentials"}, "ground_state": {"method": "r²SCAN", "program": "our DFT code", "energy_above_hull_meV_per_atom": 0, "magnetic_order": "none"}, "notes_on_the_results": {"notes": ["Charges from +1 to −1 were calculated, in a supercell of 112 atoms whose images lie 10.8 Å apart. There, at one mean-value k-point, away from Γ, VASP relaxed 13 defect structures with PBEsol, and then, with r²SCAN, the best at each charge that the defect held. A relaxation stops, often at its first step in the second functional, once it is predicted to gain under 4 meV more in the first or 8 meV in the second, and that gain is counted. One that runs out of steps may have up to 50 meV left. The size correction (after Kumagai and Oba) uses a static permittivity of 50 to 73 by axis. Of three sites it is on the one that is lowest at a charge of +1, by 0.05 and 0.36 eV in PBEsol. Its other charges were started only there, and on another site its levels may differ.", "The defect's levels aren't settled, since at a charge of −1 a run didn't finish or didn't settle.", "The study goes on without counting those runs of the defect, so none of the numbers below is settled. As the Fermi level rises through the gap, the defect's charge goes from +1 to −1. (+1/−1) lies 1.94 eV above the valence-band top and 1.80 eV below the conduction-band bottom. It takes more than one electron at once (negative U), and there the charge 0 lies 0.14 eV higher. A missing state could only deepen the donor level.", "At a charge of +1, it has 6 O at 2.03 to 2.22 Å, where Ti had 5 O at 1.74 to 2.04 Å. At a charge of −1, it has 5 O at 2.12 to 2.37 Å, where Ti had 5 O at 1.74 to 2.04 Å.", "Formation energy, not settled: 1.54 eV with the Fermi level in mid-gap (−0.33 eV at the valence-band top and −0.19 eV at the conduction-band bottom), under the conditions of growth that favour the defect most, with chemical potentials, counted from the elements at 0 K, of −1.66 eV for Bi and −7.88 eV for Ti, in equilibrium with O₂ gas at 1000 K and 1 bar, solid Bi₆Te₂O₁₅ and solid Bi₄Ti₃O₁₂ from the Materials Project. Under the conditions that favour it least, it costs 0.28 eV more. Where the energy is below zero, the defect would form until it had moved the Fermi level.", "At a charge of 0 the defect can capture an electron from the conduction-band bottom, which frees 1.94 eV. Its luminescence isn't settled, since its levels aren't, so these numbers are only for information. The atoms then move, by 4.1 amu^½ Å in mass-weighted distance, and give 0.86 eV to phonons, so the emission peaks at 1.08 eV. Of that relaxation, 0.26 eV is the correction for the cell's size, mostly for the ions' polarisation beyond it. The motion and its forces are only those within the cell. By the forces that set off that motion, the phonons' mean energy is 67 meV, and so the Huang–Rhys factor is 13. That makes the band 0.57 eV wide at half its height in the cold, and 0.61 eV at 300 K. The two states' parabolas cross 0.34 eV up, which is the classical barrier to capture without light. Any error in HSE06's gap passes into these energies. This capture is at the level (0/−1), 1.81 eV above the valence-band top and 1.94 eV below the conduction-band bottom. That isn't among the levels above, since the state at a charge of 0 misses being stable by 0.14 eV where it comes nearest. In that state, with one unpaired electron and 51% of the atoms' spin on two O and one Bi, it has 6 O at 2.10 to 2.45 Å, where Ti had 6 O at 1.74 to 2.51 Å.", "At a charge of −1 at least one starting structure didn't settle, or rearranged the whole cell, and is left out.", "The remaining notes are on the crystal's structure and ground state.", "Without spin–orbit coupling, a wide gap in r²SCAN of an oxide of Bi is typically within about 10% of the measured edge of absorption."], "on_the_method": {"known_error": "This sort of defect wasn't checked systematically, but donors' levels deeper than 0.1 eV were 0.4 eV from measured ones on average, and anion vacancies' 0.6 eV; formation energies were 0.5 eV off for Schottky and Frenkel pairs, nearly all in halides, and a like calculation of neutral oxygen vacancies was 0.8 eV off."}}, "run_times": {"this_property": ["Our DFT code, r²SCAN single point (28 atoms, 30 k-points): 14 s on 16 vCPUs (AMD EPYC).", "Our DFT code, HSE06 single point with band energies (28 atoms, 30 k-points, bands at 5 k-points): 8.2 min on 16 vCPUs (AMD EPYC).", "Our DFT code, r²SCAN single point with band energies (28 atoms, 60 k-points, bands at 4 k-points): 24 s on 16 vCPUs (AMD EPYC).", "Our DFT code, r²SCAN DFPT Γ-point phonons, permittivity and Born charges with their ground state (28 atoms, 40 k-points, further k-points of its own for the field's response): 3.9 min on 16 vCPUs (AMD EPYC).", "Our DFT code, r²SCAN DFPT Γ-point phonons with their ground state (28 atoms, 168 k-points): 23 min on 16 vCPUs (AMD EPYC).", "pydefect, finite-size charge corrections, 13 runs: 2 to 3 s each on 4 vCPUs, summing to 30 s.", "Its runs, timed or not, include those on the perfect crystal, and any on an element, but not those behind its hull of competing phases."]}}